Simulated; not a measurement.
{"property": "core-level binding energies and their shifts (XPS)", "surface": "hydroxylated α-Al₂O₃(0001), with 15.3 bridging OH per nm²", "species": "What this step leaves on the surface.", "step": "First ligand exchange, on hydroxylated α-Al₂O₃(0001), with 15.3 bridging OH per nm²: SiH₂Cl₂ binds at O–H and loses Cl as HCl", "equation": "O–H* + SiH₂Cl₂ → O–SiH₂Cl* + HCl", "notation": "A star marks what is bound to the surface.", "molecules": ["SiH₂Cl₂, dichlorosilane (DCS)", "HCl, hydrogen chloride"], "structure_from": "r²SCAN+rVV10 in our DFT code relaxed it, after a search with a learned potential. In that functional the step's energy is -0.42 eV, where a negative one is downhill. That doesn't show that the step occurs, and the product may have lower forms.", "series": ["Core levels after a step on several surfaces: SiH₂Cl₂ binds at X–H and loses Cl as HCl, changing the surface", "Core levels after a step on hydroxylated α-Al₂O₃(0001), with 15.3 bridging OH per nm²: SiH₂L₂ binds at O–H and loses L as HL, changing the ligand L", "Core levels after a step on hydroxylated α-Al₂O₃(0001), with 15.3 bridging OH per nm²: a precursor of Si binds at O–H and loses Cl as HCl, changing the rest of the precursor", "Core levels after a step on hydroxylated α-Al₂O₃(0001), with 15.3 bridging OH per nm²: SiH₂Cl₂ loses one Cl after another, the first as it arrives from the gas, changing the number of ligands already lost"], "slab": "The slab was cut from the bulk crystal, with 4 Al–O₃–Al layers, of which the lowest is held. Each outer Al was replaced by three H. Its back is bare and relaxed. Here its cell has 49 Al, 84 O, 22 H, Si and Cl in all, on 1.37 nm², which makes 0.73 of the added species per nm².", "definition": "A binding energy is the energy that takes one electron out of that atom's core shell, with the other electrons relaxed and the nuclei held, as in the main line of an X-ray photoelectron spectrum (XPS). It counts from the clean face's vacuum level, with the substrate's own lines held where they are on the clean face, as spectra are aligned in practice. A measured spectrum counts from the sample's Fermi level, and so lies several eV lower, so it's the distances between the lines here, the substrate's included, that compare with one. A shift is this line less the other, so that a positive one is a higher binding energy. Its initial-state part is the change in the depth of the shell's Kohn–Sham level without a hole, and its final-state part is the rest, which is negative where the hole is better screened. Satellites, multiplets and vibrations are left out.", "method": "Plane-wave PAW DFT in VASP 6.6.1, in r²SCAN, HSE06 and PBEsol, all on that one structure, with a cutoff of 450 eV, real-space projectors, Gaussian smearing of 0.05 eV, the Γ point, and the Coulomb kernel cut off across the vacuum. The PAW files are Al_GW, O, H, Si_GW and Cl_GW. Each energy is the difference of two self-consistent total energies, with and without the hole (ΔSCF). The hole is spherical and has no spin, and the rest of the core is frozen. The runs have no spin. The electron leaves the slab. Our own classical correction turns the thin slab, with a hole in every cell, into a thick solid with one hole. It treats the hole as a charge in a layered dielectric (after Komsa and Pasquarello, Phys. Rev. Lett. 110, 095505, 2013), whose permittivity is the slab's own answer to a field in r²SCAN. With a hole the bands' fillings are held, with few or no empty bands, so VASP's warnings of too few bands and of their order are expected. The energy is minimised until a step gains under 3 meV, or for at most 16 steps (twice, if those still gain over 30), in PBEsol from the ground state's orbitals, and then in each other functional from the last one's. That aims at the state which grows out of the ground state, though where the hole pulls an empty level down, electrons can drift into it. Charges are Bader's, from critic2, and count the hole's own. They're only a rough guide to a shift, since a hole makes its atom's basin swell, and the border between two atoms of one element moves easily. So a species' gain of Bader electrons overstates what the hole draws from the slab, most of all where its atom is bonded to the surface. A bond here is a distance within about 0.4 Å of the sum of two covalent radii. For H that is 0.3 Å, so a line's fragment may be named without an H that bridges to the surface.", "scale": "The calculation gives only differences, so each functional is made to match one measured line of each element, which no shift depends on: Si 2p3/2 at 107.1 eV in SiH4 gas (our estimate from the 107.3 eV that Ozaki et al., 2016 give for Si 2p, which we take for the doublet's centre); Cl 2p3/2 at 207.39 eV in HCl gas (as given by Beach, 1985); O 1s at 539.9 eV in H2O gas (as given by Ozaki et al., 2016); Al 2p3/2 at 72.7 eV from the Fermi level in aluminium (as given by Preobrajenski et al., 2021), with HSE06 made to match r²SCAN on AlCl3 gas instead. ", "known_errors": "Our lab check was on OH, water and small molecules on oxides, half of them on TiO₂. r²SCAN missed 14 measured shifts between two lines of one element in one sample by 0.30 eV on average, or 11% of their mean size (HSE06 by 0.31 eV and PBEsol by 0.29 eV), and by 1.1 at most, and had the right sign in 14 of the 14 of 0.2 eV or more. It missed 4 distances between lines of unlike elements by 0.34 eV on average, or 0.16% (HSE06 by 0.26 eV and PBEsol by 0.53 eV), and by 0.5 at most. That met our own marks. It had no case like this one, with such a species on this sort of substrate, so these values' errors may be larger. The scale of Al is set in a metallic crystal, and carries over to other materials less well. On such scales r²SCAN's binding energies of gases were off from measurements by -0.1 to +0.1 eV for Sn, -1.2 to -0.3 eV for Ti, -1.1 to -0.3 eV for Cr, +0.3 to +0.4 eV for Fe and +0.2 to +0.9 eV for Co (at most 0.3%), and no other element was tested. A distance between such a line and another element's has that error too, and shifts between like compounds should be surer. On the molecules by which we chose the PAW files, r²SCAN's shifts differed on average from those of all-electron PySCF, whose whole core relaxes, by 0.18 eV for Si (7%; 6 molecules; 0.11 eV in the final-state part alone), 0.09 eV for Cl (3%; 7 molecules; 0.03 eV in the final-state part alone), 0.03 eV for O (2%; 8 molecules; 0.05 eV in the final-state part alone) and 0.15 eV for Al (6%; 6 molecules; 0.09 eV in the final-state part alone). In tests on a few insulators and semiconductors, a line moved by 0.03 eV on average and 0.16 at most with the holes twice as far apart, at the same coverage (21 holes, in PBEsol); by 0.03 eV on average and 0.10 at most with a thicker slab (9 holes, in PBEsol); by 0.01 eV on average and 0.08 at most with a finer k-mesh (15 holes, in PBEsol); by 0.03 eV on average and 0.13 at most with a cutoff of 600 eV and exact projectors (9 holes, in r²SCAN). Between our thin slabs of one compound, the distance of the substrate's own lines from each other varies by up to about 0.4 eV (0.7 in SrTiO₃). No shift of a surface species from a free molecule was checked against measurements, and such a one also has the error of the face's vacuum level. The lines are for this coverage, and include the field of the species in the other cells. In three PBEsol tests outside metals, a quarter of the coverage moved a line by 0.14 to 0.37 eV, or 14 to 27% of the species' change to the vacuum level. A line also depends on its structure: bonds 0.02 Å shorter moved one molecule's Hf 4f by 0.22 eV.", "substrate": {"about": "Its own lines are of a hole on one atom near the clean slab's middle, which is only 4 Å under its outermost atoms, moved by their initial-state shifts to the mean of that element's atoms there.", "binding_energy_eV": {"Al 2p3/2": {"r²SCAN": 77.52, "HSE06": 77.42, "PBEsol": 77.28}, "O 1s": {"r²SCAN": 534.24, "HSE06": 534.16, "PBEsol": 534.34}}, "standard_deviation_of_those_atoms'_levels_in_r²SCAN_eV": {"Al": 0.13, "O": 0.04}, "electronic_permittivity_in_the_slab's_middle_in_r²SCAN": 3.1, "change_of_the_vacuum_level_from_the_clean_face's_in_r²SCAN_eV": 0.47}, "lines": [{"line": "Si 2p3/2", "atom": "Si1", "which_is": "Si in ClH2Si, bonded to 2 H and Cl, and to O of the surface", "atoms_like_it_with_itself": 1, "bond_lengths_ang": {"H": [1.48, 1.48], "Cl": [2.09], "surface O": [1.61]}, "height_over_the_clean_face's_outermost_heavy_atom_ang": 1.7, "binding_energy_eV": {"r²SCAN": 106.39, "HSE06": 106.42, "PBEsol": 106.25}, "shifts": [{"from": "free SiH2Cl2's Si bonded to 2 H and 2 Cl", "eV": {"r²SCAN": -2.46, "HSE06": -2.46, "PBEsol": -2.49}, "initial-state_part_in_r²SCAN_eV": -1.5, "final-state_part_in_r²SCAN_eV": -0.96}], "in_r²SCAN": {"bader_charge_without_and_with_the_hole_e": [2.87, 2.36], "species'_gain_of_bader_electrons_with_the_hole": 0.32, "correction_for_the_hole's_images_already_included_eV": 2.42}}, {"line": "Cl 2p3/2", "atom": "Cl2", "which_is": "Cl in ClH2Si, bonded to Si", "atoms_like_it_with_itself": 1, "bond_lengths_ang": {"Si": [2.09]}, "hydrogen_bonds": ["accepted from O, 2.34 Å from the H"], "height_over_the_clean_face's_outermost_heavy_atom_ang": 2.8, "binding_energy_eV": {"r²SCAN": 204.29, "HSE06": 204.26, "PBEsol": 204.27}, "shifts": [{"from": "free SiH2Cl2's Cl bonded to Si", "eV": {"r²SCAN": -2.17, "HSE06": -2.17, "PBEsol": -2.19}, "initial-state_part_in_r²SCAN_eV": -1.15, "final-state_part_in_r²SCAN_eV": -1.02}], "in_r²SCAN": {"bader_charge_without_and_with_the_hole_e": [-0.78, 0.02], "species'_gain_of_bader_electrons_with_the_hole": 0.14, "correction_for_the_hole's_images_already_included_eV": 2.52}}, {"line": "O 1s", "atom": "O3", "which_is": "surface O bonded to 2 Al, and to Si of the species", "atoms_like_it_with_itself": 1, "bond_lengths_ang": {"Al": [1.86, 2.06], "species Si": [1.61]}, "hydrogen_bonds": ["accepted from O, 2.23 Å from the H"], "height_over_the_clean_face's_outermost_heavy_atom_ang": 0.1, "binding_energy_eV": {"r²SCAN": 535.5, "HSE06": 535.41, "PBEsol": 535.55}, "shifts": [{"from": "the substrate's own line", "eV": {"r²SCAN": 1.26, "HSE06": 1.26, "PBEsol": 1.21}, "initial-state_part_in_r²SCAN_eV": 0.95, "final-state_part_in_r²SCAN_eV": 0.31}], "in_r²SCAN": {"bader_charge_without_and_with_the_hole_e": [-1.63, -0.94], "correction_for_the_hole's_images_already_included_eV": 2.26}}], "agreement_of_the_functionals": {"shifts_whose_sign_they_agree_on": 3, "shifts_whose_sign_they_disagree_on": 0, "their_mean_span": "0.03 eV, or 2% of the shifts' mean size"}, "clean_face's_top_atoms'_binding_energies_in_r²SCAN_eV": ["O bonded to H and 2 Al, 0.0 Å deep: 535.89", "O bonded to 4 Al, 2.2 Å deep: 534.48"], "structure": {"about": "In Å, with z along the outward normal. The atoms with lines are numbered, and the rest of the species and the slab's nearest atoms follow.", "cell_ang": [[12.576, 0.0, 0.0], [-6.288, 10.891, 0.0], [0.0, 0.0, 20.0]], "atoms": ["Si1 0.00 0.00 0.00", "Cl2 -1.22 1.32 1.07", "O3 -0.16 0.16 -1.59", "H 1.35 0.28 0.53", "H -0.46 -1.31 0.51", "H -0.93 -2.21 -0.87", "Al 0.93 1.27 -2.62", "H 2.67 0.96 -0.89", "Al 0.04 -1.37 -2.95", "H -2.38 0.35 -1.73", "H -1.86 2.48 -0.87", "O 1.41 -1.88 -1.71", "O -1.13 -2.32 -1.81", "O 2.48 0.79 -1.81", "O 1.19 -0.19 -3.85", "O 0.52 2.78 -1.71", "H 2.17 -1.27 -1.70", "O -0.45 1.72 -3.86", "O -1.54 -0.89 -3.86", "O -2.04 2.34 -1.80", "O -3.09 -0.32 -1.72", "Al -2.68 -1.84 -2.62", "Al -0.86 3.32 -2.95", "H 1.27 3.40 -1.68", "Al -1.76 0.73 -4.72"]}, "run_times": ["the ground state of a slab in VASP, in PBEsol and then r²SCAN and then HSE06, with its answer to a field (157 atoms): 1,796 s on 16 vCPUs (AMD EPYC).", "a core hole of a slab in VASP, in PBEsol and then r²SCAN and then HSE06, 3 runs (157 atoms): 654 to 909 s each on 16 vCPUs (AMD EPYC, Intel Xeon)."]}